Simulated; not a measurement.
{"formula": "HfTi2Ni4As4", "space_group": "Pm", "property": "Seebeck coefficient against doping and temperature", "of": {"carriers": "holes"}, "method": {"name": "Boltzmann equation at a constant relaxation time, on r²SCAN's bands with spin–orbit coupling", "program": "The DFT code and BoltzTraP2 26.3.1", "known_error": "In our tests on six undoped semimetals at 300 K, it had the wrong sign in four, and missed the measured coefficients by 9 to 177 μV/K. In later tests with the DFT code on ScAs and WSi₂, whose bands overlap by over 1 eV, it had the right signs, and missed their small coefficients by up to 7 μV/K. Our only test on a doped crystal whose bands overlap by over 0.1 eV in r²SCAN was Cu₃SbSe₄, which is really a semiconductor, and there it missed measured coefficients by up to 340 μV/K."}, "notes": ["BoltzTraP2 interpolated the bands from 647 k-points that symmetry leaves distinct, and misses further points near the edges by about 3 meV.", "Each mass is that of one parabolic band with as many holes and the same conductivity or Seebeck coefficient. Those are of the holes alone, and count the undoped crystal's own among them.", "The values without an axis are for grains of all orientations side by side. In so low a symmetry the axes are the conductivity's principal ones, which are found anew at each doping and temperature.", "While one sign of carrier conducts, the coefficient depends on how the relaxation time changes with energy, and not on its length. The second set of values has scattering in proportion to the density of states, which in doped crystals missed measurements by more, nearly always falling short, and sometimes had the wrong sign. Among undoped semimetals it had the measured sign in CoSi, NbP, NbAs, TaAs and ScAs, but on r²SCAN's bands not in Fe₂VAl.", "Doping only moves the Fermi level in the static crystal's bands, which is crude at 10²¹ per cm³. Phonon drag and polarons are left out, and whether the crystal can be so doped or so heated isn't calculated."], "caution": "Some of these results are doubtful; see the notes after them.", "values": {"net_doping_per_cm3": [1e+18, 1e+19, 1e+20, 1e+21], "seebeck_coefficient_microvolt_per_K": {"300 K": [-4, -3, 2, 27], "600 K": [-2, -2, 2, 26], "900 K": [-1, -1, 1, 18]}, "seebeck_coefficient_with_scattering_by_density_of_states_microvolt_per_K": {"300 K": [49, 49, 46, 5], "600 K": [49, 49, 47, 22], "900 K": [42, 42, 41, 24]}, "seebeck_coefficient_by_axis_microvolt_per_K": {"best conducting": {"300 K": [30, 30, 32, 38], "600 K": [44, 44, 46, 48], "900 K": [44, 44, 45, 45]}, "second": {"300 K": [-45, -45, -40, -2], "600 K": [-68, -68, -66, -17], "900 K": [-69, -69, -66, -15]}, "third": {"300 K": [-37, -36, -28, 17], "600 K": [-47, -47, -42, -18], "900 K": [-50, -50, -49, -53]}}, "conductivity_over_relaxation_time_1e18_per_ohm_m_s": {"300 K": [18, 18, 18, 24], "600 K": [22, 22, 22, 25], "900 K": [26, 26, 26, 27]}, "conductivity_over_relaxation_time_by_axis_1e18_per_ohm_m_s": {"best conducting": {"300 K": [29, 29, 30, 49], "600 K": [37, 37, 38, 50], "900 K": [44, 44, 45, 52]}, "second": {"300 K": [16, 16, 15, 13], "600 K": [18, 18, 17, 14], "900 K": [19, 19, 19, 17]}, "third": {"300 K": [9.4, 9.4, 9.2, 10], "600 K": [12, 12, 12, 11], "900 K": [14, 14, 14, 12]}}, "undoped_seebeck_coefficient_microvolt_per_K": {"300 K": -4, "600 K": -2, "900 K": -1}, "undoped_seebeck_coefficient_with_scattering_by_density_of_states_microvolt_per_K": {"300 K": 49, "600 K": 49, "900 K": 42}, "undoped_seebeck_coefficient_by_axis_microvolt_per_K": {"best conducting": {"300 K": 30, "600 K": 44, "900 K": 44}, "second": {"300 K": -45, "600 K": -68, "900 K": -69}, "third": {"300 K": -37, "600 K": -47, "900 K": -50}}, "undoped_conductivity_over_relaxation_time_1e18_per_ohm_m_s": {"300 K": 18, "600 K": 22, "900 K": 26}, "undoped_conductivity_over_relaxation_time_by_axis_1e18_per_ohm_m_s": {"best conducting": {"300 K": 29, "600 K": 37, "900 K": 44}, "second": {"300 K": 16, "600 K": 18, "900 K": 19}, "third": {"300 K": 9.4, "600 K": 12, "900 K": 14}}, "undoped_carriers_of_each_sign_per_cm3": {"300 K": 3.3e+20, "600 K": 5.8e+20, "900 K": 9.2e+20}, "fermi_level_below_the_valence_band_top_eV": {"300 K": [0.16, 0.16, 0.17, 0.27], "600 K": [0.19, 0.19, 0.19, 0.27], "900 K": [0.21, 0.21, 0.22, 0.28]}, "conductivity_mass_in_electron_masses": {"300 K": [0.89, 0.89, 0.91, 1.2], "600 K": [1.1, 1.1, 1.2, 1.4], "900 K": [1.5, 1.5, 1.6, 1.8]}, "seebeck_mass_in_electron_masses": {"300 K": [1.3, 1.3, 1.3, 1.2], "600 K": [1.2, 1.2, 1.2, 1.1], "900 K": [1.2, 1.2, 1.1, 1.1]}, "highest_power_factor_over_relaxation_time_1e10_W_per_m_K2_s": {"300 K": 1.8, "600 K": 1.7, "900 K": 0.84}, "doping_at_that_power_factor_per_cm3": {"300 K": 1e+21, "600 K": 1e+21, "900 K": 1e+21}, "seebeck_coefficient_at_that_power_factor_microvolt_per_K": {"300 K": 27, "600 K": 26, "900 K": 18}, "overlap_of_these_bands_eV": 0.26}, "structure": {"cell": {"a": 6.206, "b": 3.721, "c": 7.096, "beta": 90.11}, "sites": [["Hf", "1a", 0, 0, 0], ["Ti", "1b", 0.0615, 0.5, 0.3761], ["Ti", "1b", 0.5503, 0.5, 0.5032], ["Ni", "1a", 0.3824, 0, 0.2493], ["Ni", "1a", 0.8954, 0, 0.629], ["Ni", "1b", 0.1505, 0.5, 0.7457], ["Ni", "1b", 0.6753, 0.5, 0.1292], ["As", "1a", 0.2786, 0, 0.5778], ["As", "1a", 0.7663, 0, 0.3195], ["As", "1b", 0.3021, 0.5, 0.0613], ["As", "1b", 0.7547, 0.5, 0.8048]], "relaxed_in": "r²SCAN", "starting_structure": "a calculated one from the Open Quantum Materials Database"}, "ground_state": {"method": "r²SCAN", "program": "dft", "energy_above_hull_meV_per_atom": 0, "magnetic_order": "none"}, "notes_on_the_results": {"notes": ["The undoped crystal's own electrons and holes change the coefficient by 10 μV/K or more up to 10²⁰ per cm³ at 300 K, up to 10²¹ at 600 K and up to 10²¹ at 900 K, and the second set's often at heavier doping and lower temperature too. Those values, of which some even have their sign reversed, hang on the overlap, and on giving electrons and holes the same relaxation time. r²SCAN can close a real gap. HSE06 gives these bands no gap.", "The bands have an overlap of 0.26 eV, against an overlap of 0.27 eV without spin–orbit coupling. A narrow gap or an overlap can change much with the method, and these results with it.", "Within 0.3 eV of their top, the valence bands have maxima at the zone-boundary point k = (0.5, 0, 0) (one valley). Here k is in the reciprocal axes of the conventional cell. Valleys with a barrier of under 15 meV between them count as one.", "If the real crystal has a gap, even HSE06 may leave it too narrow or closed, since the structure was relaxed without one, which can move the bonds that set it.", "The undoped values hang on the overlap, and the coefficient above all on the assumption that electrons and holes have the same relaxation time. At 300, 600 and 900 K the two sets disagree even in its sign, so the bands alone don't settle it.", "The highest power factor is sought among the dopings of 10¹⁷ to 10²¹ per cm³ that give the coefficient the carriers' own sign, and leave the Fermi level within 0.5 eV of the overlap. At 300, 600 and 900 K it is still rising at one of those limits. At 300, 600 and 900 K its coefficient is under 100 μV/K in size, so the carriers' own conduction of heat would leave a poor thermoelectric."]}, "run_times": {"this_property": ["r²SCAN+SOC single point with band energies, 6 runs (11 atoms, 320 k-points): from 54 s (bands at 70 k-points) to 2.2 min (bands at 127 k-points) on 16 vCPUs, summing to 7.9 min.", "BoltzTraP2, band interpolation and Boltzmann transport (11 atoms, 26 bands, 647 irreducible k-points): 44 s on 4 vCPUs (Intel Xeon).", "BoltzTraP2, band interpolation and search for valleys (11 atoms, 26 bands, 647 irreducible k-points): 28 s on 4 vCPUs (Intel Xeon).", "Together these used 2.2 vCPU-hours."]}}